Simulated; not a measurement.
{"formula": "Ni2Co3O8", "space_group": "P-1", "property": "lattice thermal conductivity", "of": {"temperature_K": 600}, "method": {"name": "the phonons' Boltzmann equation with three-phonon, four-phonon and isotope scattering but none by electrons or spins, and wave-like tunnelling between branches, on forces from r²SCAN+U", "program": "The DFT code, phono3py 4.13 and FourPhonon 1.3, with our own scripts for the force constants", "known_error": "Our test against measurement left out runs that failed such a check."}, "notes": ["The crystal is taken as perfectly ordered, and any mixing of its elements on one kind of site, as in a solid solution, would usually lower the conductivity, and greatly if their masses differ widely.", "An element's sites are numbered in the order in which the structure lists them.", "The supercells' electrons are smeared by 0.2 eV, which weakens any anomaly that comes from the Fermi surface.", "Wavevectors q are in the reciprocal axes of the conventional cell.", "The remaining notes are on the crystal's structure and ground state.", "The crystal's structure is within 0.1 Å of space group C2/m.", "r²SCAN+U can choose the wrong magnetic order, or give one to a crystal that really has none.", "With a U, an order of the d orbitals can distort a crystal far more than it really does."], "caution": "Some of these results are doubtful; see the notes after them.", "structure": {"cell": {"a": 4.807, "b": 5.372, "c": 5.382, "alpha": 62.53, "beta": 83.25, "gamma": 83.83}, "sites": [["Ni", "2i", 0.056, 0.2866, 0.2836], ["Co", "1a", 0, 0, 0], ["Co", "2i", 0.4982, 0.7467, 0.2505], ["O", "2i", 0.1521, 0.3514, 0.8912], ["O", "2i", 0.1519, 0.8923, 0.3499], ["O", "2i", 0.3586, 0.8986, 0.8932], ["O", "2i", 0.3665, 0.4053, 0.3929]], "relaxed_in": "r²SCAN+U (U = 2.4 eV on Ni and 2.3 eV on Co)", "starting_structure": "a calculated one from the Alexandria database"}, "values": {"conductivity_W_per_m_K": null}, "ground_state": {"method": "r²SCAN+U", "program": "dft", "energy_above_hull_meV_per_atom": 99, "magnetic_order": "antiferromagnetic", "kind_of_order_is_decided_in_this_method": false}, "notes_on_the_results": {"notes": ["The conductivity isn't settled, since the fitted force constants miss the cubic forces by 31.7%, where the limit is 25%. That is a failure of the fit, which in a magnet or a metal can come of the electrons changing their state as the atoms move.", "The solution itself came to 12.5 W/(m K), as a mean over directions. That and the figures below may be far off, and count as no values. The force constants were fitted to the forces in 64 randomly displaced supercells, without the long-range forces of Born charges, which need a gap.", "By direction, the solution came to 13.4 W/(m K) along a, 9.69 along b and 9.61 along c, and its principal values are 7.00, 13.9 and 16.5. The lowest lies 32° from b.", "The forces are those of the antiferromagnetic state that was calculated, at 0 K. Heat that the spins carry is left out, and so is their scattering of phonons. That scattering would lower the lattice's part, above all where the spins are disordered. In r²SCAN+U the crystal has no gap, or one of under 0.1 eV. Heat that electrons carry, which is most of a good metal's, is left out, and so is their scattering of phonons. In our test, InAs, InSb and black phosphorus, whose calculated gaps are under 0.1 eV, came within 13% of their measured conductivities. Cu, TiC and θ-TaN came within 15% of the lattice's part in published calculations that have that scattering, but W was 4 times as high. Al was about 2 to 3.5 times as high as published even without it. TiN, HfN, TaC and NbC, which were checked for their high values, were 4 to 9 times as high as published lattice parts.", "The heat capacity is 4.00 MJ/(m³ K). In displacements as large as classical thermal motion's, the cubic forces are 21% of the harmonic ones. The strongest bonds set that figure, which says little of a loosely held atom. Over all the modes, most of which carry little heat, the phonons' widths are on average 1.4% of their frequencies. Four-phonon collisions make 5% of the scattering of those that carry the heat.", "Half of the heat is carried by phonons below 108 cm⁻¹, and nine tenths below 249, in a spectrum that reaches 689. Half is carried by free paths of over 30 nm, in modes that hold 1.2% of the heat capacity. Half is carried by phonons that are faster than 3.9 km/s, and half by those that live longer than 6.8 ps. These medians follow whichever modes still carry the heat, so more scattering can raise them. Those figures are of the mean over directions. In the worst one, half of the heat is carried by modes that hold 0.58% of the heat capacity, and the carriers' velocities have a median component that way of 2.3 km/s, and their lifetimes a median of 7.6 ps. In the best, those are 0.82%, 3.2 km/s and 6.3 ps.", "By frequency, in steps of 50 cm⁻¹ from zero, the shares of the heat are 12, 34, 28, 11, 6, 4 and 2%, with 4% above 350. By branch, counted from the lowest at each wavevector, the first 6 carry 21, 27, 31, 3, 2 and 2%, and the other 33 together 14%.", "These are the 8 modes with the largest shares of the heat on this mesh of 567 wavevectors, each with its number of equivalent wavevectors, its frequency, speed and lifetime, and their joint share: branch 3 at q = (1/9, 0, 0), ×2, 59 cm⁻¹, 7.4 km/s, 31 ps, 2.9%; branch 3 at q = (0, 1/9, 0), ×2, 59 cm⁻¹, 7.9 km/s, 24 ps, 2.5%; branch 3 at q = (0, 0, 1/7), ×2, 77 cm⁻¹, 7.8 km/s, 16 ps, 1.9%; branch 2 at q = (0, 1/9, 0), ×2, 33 cm⁻¹, 4.3 km/s, 48 ps, 1.5%; branch 3 at q = (1/9, 0, 1/7), ×2, 89 cm⁻¹, 7.3 km/s, 17 ps, 1.5%; branch 2 at q = (1/9, 0, 0), ×2, 35 cm⁻¹, 4.5 km/s, 39 ps, 1.3%; branch 3 at q = (1/9, 1/9, 1/7), ×2, 68 cm⁻¹, 6.0 km/s, 20 ps, 1.2%; branch 3 at q = (0, 1/9, 1/7), ×2, 61 cm⁻¹, 6.6 km/s, 13 ps, 1.1%. The modes nearest Γ also stand for the longer waves that the mesh misses, so their shares, and those of the lowest frequencies, depend on the mesh.", "It would be 5% higher without four-phonon scattering, 1% higher with one isotope of each element, and the same by relaxation times, which treat every collision as resisting the flow. Tunnelling between modes gives 4% of it, or 0.45 W/(m K), which is left out of the shares of the heat above. Our own correction for the longest sound waves, which phono3py's mesh samples poorly, gives 12% of the conductivity. In grains of 100 nm, whose walls scatter every phonon, it is 8.81 W/(m K), or 71% as much. That includes 0.45 W/(m K) of tunnelling, which was calculated again with the walls' scattering added to the modes' widths. Of the heat in those grains, tunnelling aside, half is carried below 123 cm⁻¹ and nine tenths below 279, and the lowest three branches carry 70%. With tunnelling, the conductivity within such a grain is 9.48 W/(m K) along a, 6.85 along b and 6.77 along c. Tunnelling isn't calculated again for the mean values without four-phonon scattering and with one isotope of each element, but is held at 0.45 W/(m K).", "By the fitted force constants, the lowest optical mode at Γ is 185 cm⁻¹, with 50% of its kinetic energy on Ni, 29% on Co (16% on Co1 and 14% on Co2) and 21% on O (11% on O3); and the lowest mode of the waves that double the cell, at q = (0, 1/2, 1/2), is 73 cm⁻¹, moving the atoms mostly along a, with 48% of its kinetic energy on Co (34% on Co2 and 14% on Co1), 29% on O (12% on O3) and 23% on Ni. A mode can be low because its atoms are heavy, so these shares needn't show which atom is held most loosely.", "A separate calculation of its harmonic spectrum, by frozen waves, found no imaginary mode at its own wavevectors.", "The remaining notes are on the crystal's structure and ground state.", "The crystal's relaxation began in space group C2/m with 13 atoms in the primitive cell, and didn't keep that symmetry.", "The magnetic order is undecided, since the lowest states are too close to rank with confidence.", "The crystal comes out as a metal with its U, which suits insulators: a U favours moments, and an order of charges or orbitals that would open a gap can be missed."]}, "run_times": {"this_property": ["Drawing of randomly displaced supercells: 4 s on 4 vCPUs (AMD EPYC).", "r²SCAN+U single point, 73 runs (spin-polarised): from 3.1 min (78 atoms, 30 k-points) to 38 min (130 atoms, 24 k-points) on 16 vCPUs, summing to 16 h.", "r²SCAN+U single point (130 atoms, 4×4×4 k-mesh, spin-polarised): 43 min on 32 vCPUs (AMD EPYC).", "phono3py and FourPhonon, phonon Boltzmann transport with three-phonon scattering and randomly sampled four-phonon processes, after a fit of force constants to given forces (13 atoms, 567 three-phonon q-points): 17 min on 16 vCPUs (AMD EPYC).", "Together these used 290 vCPU-hours."]}}